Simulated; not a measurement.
{"formula": "KNa2LaBr6", "space_group": "R3", "property": "effective masses", "method": {"name": "r²SCAN+rVV10 without spin–orbit coupling or phonons, as the bare bands' conductivity masses, averaged over each edge's carriers at 300 K", "program": "The DFT code and BoltzTraP2 26.3.1"}, "notes": ["A carrier's mass is the harmonic mean over directions.", "The distance to the next band is the least at one k-point, among the states within 0.1 eV of the edge.", "Values are capped at 50 mₑ. A heavier mass is only rough, and the interpolation's noise can make it far too light.", "Coordinates of k are in the reciprocal axes of the conventional cell.", "The remaining notes are on the crystal's structure and ground state.", "The gap of a halide in r²SCAN+rVV10 is typically 25 to 35% too narrow, by our tests."], "caution": "Some of these results are doubtful; see the notes after them.", "structure": {"cell": {"a": 7.557, "c": 20.324}, "sites": [["K", "3a", 0, 0, 0], ["Na", "3a", 0, 0, 0.2009], ["Na", "3a", 0, 0, 0.7108], ["La", "3a", 0, 0, 0.5153], ["Br", "9b", -0.0037, 0.3165, 0.1134], ["Br", "9b", 0.0674, 0.7177, 0.2776]], "relaxed_in": "r²SCAN+rVV10", "starting_structure": "a calculated one from the Alexandria database"}, "values": {"electron_mass_mₑ": "over 50", "electron_masses_by_direction_mₑ": {"in the ab plane": "over 50", "along c": "over 50"}, "electron_density_of_states_mass_mₑ": 45, "effective_density_of_conduction_states_at_300_K_per_cm3": 7.7e+21, "conduction_bottom_at": "zone-boundary point k = (0.5, 0, 0.5)", "distance_to_the_next_conduction_band_eV": 0.04, "hole_mass_mₑ": 17, "hole_masses_by_direction_mₑ": {"in the ab plane": 17, "along c": 17}, "hole_density_of_states_mass_mₑ": 19, "effective_density_of_valence_states_at_300_K_per_cm3": 2e+21, "valence_top_at": "zone-boundary point k = (0, 0.5, 1)", "distance_to_the_next_valence_band_eV": 0.0}, "ground_state": {"method": "r²SCAN+rVV10", "program": "dft", "energy_above_hull_meV_per_atom": 58, "magnetic_order": "none"}, "notes_on_the_results": {"notes": ["The conduction band comes within 0.02 eV of its bottom at the zone-boundary point k = (0, 0.5, 1) too.", "Electrons, whose edge lies at the zone-boundary point k = (0.5, 0, 0.5): 2500 mₑ in the ab plane and 4900 along c, with a harmonic mean of 3000. Their band comes within 0.02 eV of that edge at the zone-boundary point k = (0, 0.5, 1), where the gap counts as direct. Their density-of-states mass, with all bands and valleys, is 45.4 mₑ. At the edge's own wavevector, the next band lies 0.06 eV higher. Among the states within 0.1 eV of the edge, that vertical distance falls to about 0.04 eV."], "on_the_method": {"known_error": "We have no test on bands as narrow as its electrons' and holes', whose masses depend strongly on the functional, and whose real carriers often hop as small polarons."}}, "run_times": {"this_property": ["r²SCAN+rVV10 single point with band energies, 3 runs (10 atoms, 3×3×3 k-mesh): from 10 s (bands at 1 k-point) to 19 s (bands at 35 k-points) on 4 vCPUs (Intel Xeon), summing to 45 s.", "r²SCAN+rVV10 single point with band energies, 3 runs (10 atoms, 3×3×3 k-mesh): from 12 s (bands at 153 k-points) to 38 s (bands at 320 k-points) on 16 vCPUs (Intel Xeon), summing to 81 s.", "BoltzTraP2, band interpolation and Boltzmann transport (10 atoms, 15 bands, 181 irreducible k-points): 9 s on 4 vCPUs (AMD EPYC).", "Together these used 25 vCPU-minutes."]}}